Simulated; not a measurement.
{"formula": "Zr4PtC2", "space_group": "Cmcm", "property": "Bader charges", "method": {"name": "r²SCAN, with Bader's analysis of the density", "program": "our DFT code", "known_error": "In our tests on over 100 crystals, our DFT code's and VASP's mean charges of an element differed by 0.01 e in the median, and by about 0.3 e at most, in perchlorates, where our DFT code's match a calculation with all the electrons."}, "notes": ["Sites are numbered by element in the order of the structure's list, and are given only where an element's atoms differ by 0.05 e or more.", "A Bader charge is not an oxidation state: in a salt it's usually smaller, and in an alloy it also counts how the atoms share the space.", "Our own script averages the atoms' charges, and gives any maximum of the density on a bond between two like atoms of a non-metal or metalloid to those atoms.", "Electrons between the atoms, as in an electride, count as an atom's unless the density has a maximum there.", "The values leave out spin–orbit coupling."], "values": {"mean_charges_e": {"Zr": 1.67, "Pt": -2.36, "C": -2.16}, "charges_of_unlike_sites_e": {"Zr1": 1.85, "Zr2": 1.4, "Zr3": 1.71}, "mean_basin_volumes_Å3": {"Zr": 13.9, "Pt": 28.5, "C": 15.5}}, "structure": {"cell": {"a": 3.392, "b": 11.308, "c": 12.021}, "sites": [["Zr", "4a", 0, 0, 0], ["Zr", "4c", 0, 0.4289, 0.25], ["Zr", "8f", 0, 0.2665, 0.6075], ["Pt", "4c", 0, 0.1093, 0.25], ["C", "8f", 0, 0.3647, 0.0589]], "relaxed_in": "r²SCAN", "starting_structure": "a calculated one from the Alexandria database"}, "ground_state": {"method": "r²SCAN", "program": "our DFT code", "energy_above_hull_meV_per_atom": 30, "magnetic_order": "none"}, "run_times": {"this_property": ["Our DFT code, r²SCAN single point with Bader charges (14 atoms, 450 k-points): 14 s on 16 vCPUs (AMD EPYC)."]}}